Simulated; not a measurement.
{"title": "A matched pair for the selective deposition of HfO₂: Hf(NMe₂)₄, with EtOH as the inhibitor, on Co(0001) and on HfO₂", "precursor": "Hf(NMe₂)₄ [tetrakis(dimethylamido)hafnium]", "inhibitor": "EtOH [ethanol]", "co-reactant": "H₂O [water]", "series": ["Selective deposition: Hf(NMe₂)₄ [tetrakis(dimethylamido)hafnium], after EtOH [ethanol], on two surfaces. The first is each member in turn, and the second is amorphous HfO₂ with 6.7 OH per nm²", "Selective deposition: Hf(NMe₂)₄ [tetrakis(dimethylamido)hafnium], after each inhibitor, on two surfaces. The first is bare Co(0001), and the second is amorphous HfO₂ with 6.7 OH per nm²"], "method": "Plane-wave PAW DFT, on periodic slabs. Learned potentials quenched any glass and proposed the poses and paths, and r²SCAN+rVV10 refined the lowest, so it gives the structures, bond lengths and charges. The other functionals' energies are single points on those structures, with hybrids only where the slab has a gap. A lower pose or path may exist, and only a few sorts of first reaction were searched. On a layer those were up to three sorts at what is left of the surface, and one attack on the inhibitor.", "known_errors": "Such calculations failed our test of whether they predict a measured selectivity. A kinetic rule, which we fixed beforehand, turned their energies into a call of growth on one surface, on the other, or with no selectivity. It was right for 22 of 50 published cases (44%), where always saying “no selectivity” is right for 25. Of the 25 selective cases it got 6 and had 3 backwards, and it called 9 of the other 25 selective. Where all the functionals agreed it was right for 19 of 38. On 24 further cases it got 11, as does that same guess. This tests the slabs, the energies and that rule together, and says nothing of any one energy's accuracy. The simpler comparisons of rates that are given here weren't tested themselves, and neither they nor the methods' agreement should be read as a forecast of whether or where a film grows. Each surface is one small, ideal patch, which is taken to stay as it is. A rate is that of the most reactive site that was found, however scarce, so a face with few such sites can seem as reactive as one with many. Steps, grain boundaries, dirt, later reactions, the precursor's decomposition in the gas and the growth of nuclei are left out, so a ratio of first steps' rates isn't a film's selectivity. This method's transition states missed our check against measurements: r²SCAN+rVV10 put 18 of 19, mostly of small molecules on silicon and metals, lower against the gas than experiments do, and was off by 0.38 eV on average (76% of their mean size, or 3.7 decades in a rate at 250 °C), and rev-vdW-DF2 by 0.30 eV (59%). A second check judged r²SCAN+rVV10's mean errors by pass marks that we fixed beforehand. Its measurements are mostly of small molecules, and its desorptions mostly of weakly bound ones, near 200 K. The 55 free-energy barriers to desorption from metals were 22% off, mostly too high, which passes, but is no better than guessing one value for all (rev-vdW-DF2 was 30% off, mostly too low, and misses). Without Au and Ag r²SCAN+rVV10's error is 32%, which would miss. The 31 on bare oxides and graphite were 18% off, which passes (rev-vdW-DF2 was 29% off, and misses). The 20 prefactors of desorption were 1.5 decades off, mostly too high, which only just passes, but is no better than guessing one value for all. The 16 free-energy barriers to a first reaction on metals were 26% off, mostly too low, which misses (rev-vdW-DF2 was 26% off, mostly too low, and misses). The 14 free-energy barriers to a layer's decomposition on metals were 51% off, mostly too high, which misses, and is no better than guessing one value for all (rev-vdW-DF2 was 50% off, and misses). The worst was four times too high, in a perfect layer that left its fragments no free site, and 3 more layers gave no value. The 10 chances that a precursor reacts at a collision were 4.2 decades off, too high in 8, which misses, and is no better than guessing one value for all (rev-vdW-DF2 was 4.0 decades off, too high in 8, and misses). About half of those references are our estimates from the dose that saturates a face, whereas the calculation is for its best site. The 12 chances that H₂ or CH₄ reacts at a collision with a metal were 1.6 decades off, too high in 12, which passes (rev-vdW-DF2 was 1.0 decades off, too high in 10, and passes). The 43 full layers' densities were 27% off, which misses. On metals the outcome was right for 42 of 43 molecules that react on heating, and 18 of 27 that leave whole, which misses. Another 5 of its slowest cases hadn't ended. No rate was checked for a precursor of Mo, Ru or Hf, on a native oxide, or for any precursor on a layer.", "definitions": "Energies are electronic ones, in eV, with no zero-point term. A binding energy, a top and a reaction energy count from the surface and the molecule apart, and are negative where they lie lower. A reaction's top is its highest saddle, or what stands in for one, and its products may lie higher still. Its barrier is that top above the whole molecule's bound state, as it's given. No barrier was searched between that state and the gas or a path's start, so the desorption barrier is taken as the binding's size. A reaction's values are those of the site where its path was followed, and its product may lie lower at another. A table of the fastest reaction's rates takes each method's own fastest at each temperature. But on a layer each reaction's way in from the gas was followed too, and gives the top where it's the harder step. A layer's loss counts from the intact layer, with any co-reactant apart. It's that of one of the better-held molecules, so a weaker one may go sooner, and the last ones later. A method that has no value for it is given r²SCAN+rVV10's in the fates. Those and the uptakes are a freshly dosed layer's, before any co-reactant. A star marks what is bound to the surface, and ·H a molecule or ligand that has taken up a hydrogen.", "rates": {"about": "Rates are by transition-state theory, from each named method's energies on r²SCAN+rVV10's structures, with a value for each temperature. The spread is the range of the methods' logarithms. rev-vdW-DF2 and optB88-vdW are close kin, so their agreement shows little. Gases are ideal, with their translation, rigid rotation, symmetry number and spin. Calculated vibrations are r²SCAN+rVV10's harmonic ones, of the whole molecule and of the surface's light atoms that it engages. A small imaginary one counts as real, and any under 50 cm⁻¹ is raised to that. Estimated vibrations come from a rule of ours, which turns a gas's rigid motions into soft vibrations and is fitted to calculated ones, so their prefactors are only typical ones. On 919 calculated states, most of them outside that fit, it misses the free energy's thermal part by 12% on average (about 13-fold in a rate at 280 °C), and by far more with bulky ligands, so it's shifted to match a like calculated state where there is one. For a bulky precursor that is bonded or reacting on an insulator's layer, that shift instead comes from fits of ours to how tightly its structure is held, made on about 4,000 calculated states. With each face left out in turn, they miss those states' thermal part by 5% on average (about threefold in a rate at 250 °C). They're less sure in the most crowded states, and at a top that is no saddle. On a conductor's layer the same fits are used, and are less sure, since they were made on insulators. They're corrected there by half of their mean miss on the clean face, for that precursor or else for others. Every site is taken to cover 0.2 nm², to match the calculated one, to ignore its neighbours and to trap each molecule that strikes it while it's empty. Desorption follows from that by detailed balance. “At once” marks a constant over kT/h, about 10¹³ s⁻¹, where this theory fails and no spread is given. A reaction's rate is how fast an unreacted site is converted for good, if that were its only reaction. A product can fall back until its by-product leaves, or until a further step uses it up, which is assumed to take a second. Only the time that a site spends unreacted is counted, so a rate can exceed that step's. A layer's group that leaves as a molecule counts as lost only once it's in the gas. An H atom that splits off an arriving molecule on a metal is assumed not to return. The rate includes the wait for a molecule, so it can't exceed the collisions, and methods that all reach that limit may still differ on the barrier. Tunnelling, other conformers and a weakly bound molecule's free gliding are left out, so the spread isn't the whole error. These are single steps on an ideal face, and not rates of growth.", "celsius": [150, 250, 350], "pressures_Pa": {"precursor": 10, "inhibitor": 100, "co-reactant": 100}}, "surfaces": {"Co(0001)": {"is": "bare Co(0001)", "work_function_eV": {"r²SCAN+rVV10": 5.11}}, "HfO₂": {"is": "amorphous HfO₂ with 6.7 OH per nm²", "note": "This is one patch of 1.2 nm² of one glass, whose sites differ from each other and from other patches'.", "slab's_band_edges_from_the_vacuum_eV": {"r²SCAN+rVV10": {"highest_filled": -5.69, "lowest_empty": -1.4}, "HSE06-D3(BJ)": {"highest_filled": -6.39, "lowest_empty": -1.07}}}}, "precursor_on_the_clean_surfaces": {"HfO₂": {"cell": "1.19 nm², 105 atoms before the gas, 1×1 k-points and 540 eV", "doubts": ["Some of these results are doubtful; see the notes after them."], "whole_molecule": {"held_by": "1 bond between its Hf and the face's O, 1 bond between its N and the face's Hf and 1 hydrogen bond between its N and the face's H", "shortest_distances_Å": {"its Hf to the face's O": 2.13, "its N to the face's Hf": 2.33, "its N to the face's H": 1.88}, "its_most_stretched_bond": "Hf–N, by 11%", "bader_charge_of_the_bound_molecule_e": 0.07, "binding_energy_eV": {"r²SCAN+rVV10": -2.19, "rev-vdW-DF2": -1.83, "optB88-vdW": -2.14, "HSE06-D3(BJ)": -2.18, "ωB97M-V": -2.24, "spread": "0.41 eV (19%)"}, "vibrations": "calculated", "desorption": {"log10_rate_constant_per_second": {"r²SCAN+rVV10": [-2.5, 2.2, 5.5], "rev-vdW-DF2": [1.7, 5.7, 8.3], "optB88-vdW": [-1.9, 2.7, 5.9], "HSE06-D3(BJ)": [-2.4, 2.3, 5.5], "ωB97M-V": [-3.2, 1.7, 5.0], "spread": [4.9, 4.0, 3.3]}}}, "fastest_reaction_by_r²SCAN+rVV10_at_250_C": {"equation": "O–H* + Hf(NMe₂)₄ → O–Hf(NMe₂)₃* + HNMe₂", "doubts": ["Some of these results are doubtful; see the notes after them."], "sort": "exchange of its NMe₂ with the face's O–H", "lengths_at_its_top_Å": {"O–H, parting": 1.1, "H–N, forming": 1.5, "Hf–O, forming": 2.56}, "desorption_barrier_of_the_by_product_eV": {"r²SCAN+rVV10": 1.08, "rev-vdW-DF2": 0.94, "optB88-vdW": 1.08, "HSE06-D3(BJ)": 0.92, "ωB97M-V": 1.17, "spread": "0.25 eV (23%)"}, "vibrations": "calculated and estimated", "notes_on_the_results": {"doubts": ["Another proposed path, which might be lower, came to nothing in DFT."]}}, "other_reactions": [{"equation": "Hf(NMe₂)₄ → HfC₈H₂₄N₄(H)*, with what it took from the face in brackets", "no_result": "DFT followed it, but its top, its product or its rate was unsound, so its values are left out. As calculated it wasn't clearly faster than those that are given, though it might be."}, {"equation": "Hf(NMe₂)₄ → Hf(NMe₂)₃* + NMe₂*", "no_result": "DFT followed it, but its top, its product or its rate was unsound, so its values are left out. As calculated it wasn't clearly faster than those that are given, though it might be."}], "notes_on_the_results": {"doubts": ["The face has rearranged under the bound molecule, in that 1 of its Hf–O bonds parted. The binding includes that, and no barrier to it was searched for."]}}, "Co(0001)": "It isn't given here."}, "inhibitor_on_the_clean_surfaces": {"Co(0001)": {"cell": "0.84 nm², 64 atoms before the gas, 3×3 k-points and 540 eV", "whole_molecule": {"held_by": "1 bond between its O and the face's Co", "shortest_distances_Å": {"its O to the face's Co": 2.12}, "bader_charge_of_the_bound_molecule_e": 0.0, "binding_energy_eV": {"r²SCAN+rVV10": -0.78, "rev-vdW-DF2": -0.63, "optB88-vdW": -0.69, "spread": "0.15 eV (19%)"}, "vibrations": "calculated", "desorption": {"log10_prefactor_per_second_at_250_C": 16.1, "log10_rate_constant_per_second": {"r²SCAN+rVV10": [8.0, 10.6], "rev-vdW-DF2": [9.8, 11.0, 11.8], "optB88-vdW": [9.0, 10.4, 11.3]}}}, "fastest_reaction_by_r²SCAN+rVV10_at_250_C": {"equation": "EtOH → OEt* + H*, by O–H scission", "sort": "scission of its O–H bond", "lengths_at_its_top_Å": {"O–H, parting": 1.47}, "bader_charge_of_the_gas's_atoms_at_its_end_e": -0.94, "reaction_energy_eV": {"r²SCAN+rVV10": -1.7, "rev-vdW-DF2": -1.3, "optB88-vdW": -1.35, "spread": "0.40 eV (24%)"}, "vibrations": "calculated and estimated", "log10_prefactor_per_second_at_250_C": 12.8}, "other_reactions": [{"equation": "EtOH → C₂H₅O* + H*, by C–H scission", "r²SCAN+rVV10": {"reaction_energy_eV": -0.7}}]}, "HfO₂": {"cell": "1.19 nm², 105 atoms before the gas, 1×1 k-points and 540 eV", "whole_molecule": {"held_by": "1 bond between its O and the face's Hf and 1 hydrogen bond between its H and the face's O", "shortest_distances_Å": {"its O to the face's Hf": 2.28, "its H to the face's O": 1.73}, "its_most_stretched_bond": "O–H, by 4%", "bader_charge_of_the_bound_molecule_e": 0.01, "binding_energy_eV": {"r²SCAN+rVV10": -1.2, "rev-vdW-DF2": -1.04, "optB88-vdW": -1.2, "HSE06-D3(BJ)": -1.16, "ωB97M-V": -1.21, "spread": "0.17 eV (14%)"}, "vibrations": "calculated", "desorption": {"log10_prefactor_per_second_at_250_C": 17.5, "log10_rate_constant_per_second": {"r²SCAN+rVV10": [4.4, 7.0, 8.6], "rev-vdW-DF2": [6.4, 8.5, 10.0], "optB88-vdW": [4.5, 7.0, 8.7], "HSE06-D3(BJ)": [4.9, 7.3, 9.0], "ωB97M-V": [4.4, 6.9, 8.6], "spread": [2.0, 1.6, 1.4]}}}, "fastest_reaction_by_r²SCAN+rVV10_at_250_C": {"equation": "OH* + EtOH → OEt* + H₂O", "sort": "condensation of its O–H with the face's O–H group", "lengths_at_its_top_Å": {"O–H, parting": 1.18, "H–O, forming": 1.24, "Hf–O, forming": 2.22}, "reaction_energy_with_the_by_product_in_the_gas_eV": {"r²SCAN+rVV10": -0.07, "rev-vdW-DF2": -0.04, "optB88-vdW": -0.09, "HSE06-D3(BJ)": -0.12, "ωB97M-V": -0.05, "spread": "0.08 eV"}, "desorption_barrier_of_the_by_product_eV": {"r²SCAN+rVV10": 0.97, "rev-vdW-DF2": 0.82, "optB88-vdW": 0.91, "HSE06-D3(BJ)": 0.85, "ωB97M-V": 0.98, "spread": "0.16 eV (16%)"}, "vibrations": "calculated", "log10_prefactor_per_second_at_250_C": 13.0}, "other_reactions": [{"equation": "EtOH → OEt* + H*, by O–H scission", "r²SCAN+rVV10": {"reaction_energy_eV": -1.04}, "notes_on_the_results": {"doubts": ["At 250 °C its product mostly falls back."]}}]}}, "inhibitor_layers": {"Co(0001)": {"height_Å": 4.5, "bonds_to_the_face": {"O–Co": {"for_each_molecule": 3.0, "mean_Å": 2.0}}, "share_of_the_face_hidden_from_above": 0.95, "widest_opening_from_above_Å": 0.4, "widest_opening_with_one_missing_Å": 2.7, "energy_of_adding_the_first_eV": {"r²SCAN+rVV10": -1.08, "rev-vdW-DF2": -0.83, "optB88-vdW": -0.92, "spread": "0.25 eV (23%)"}, "loss_by_heat": {"equation": "C₂H₅O* → C₂H₄O + H*", "doubts": ["Some of these results are doubtful; see the notes after them."], "reaction_energy_with_the_by_product_in_the_gas_eV": {"r²SCAN+rVV10": 1.37, "rev-vdW-DF2": 1.07, "optB88-vdW": 1.22, "spread": "0.30 eV (22%)"}, "vibrations": "calculated", "log10_rate_per_molecule_per_second": {"r²SCAN+rVV10": [3.2, 6.4], "rev-vdW-DF2": [3.4, 5.2, 6.5], "optB88-vdW": [2.0, 4.2, 5.6]}, "notes_on_the_results": {"doubts": ["The layer is crowded, in that its weakest molecule gains 0.6 eV less than a lone one in r²SCAN+rVV10. Any one molecule's loss can relieve that, so a fast loss may only thin the layer."]}}, "loss_by_H₂O": {"equation": "C₂H₅O* + H₂O → EtOH + OH*", "doubts": ["Some of these results are doubtful; see the notes after them."], "reaction_energy_with_the_by_product_in_the_gas_eV": {"r²SCAN+rVV10": 0.45, "rev-vdW-DF2": 0.55, "optB88-vdW": 0.64, "spread": "0.19 eV (42%)"}, "vibrations": "calculated", "log10_rate_per_molecule_per_second": {"r²SCAN+rVV10": [-1.3, -0.8, -0.4], "rev-vdW-DF2": [-1.8, -1.2, -0.7], "optB88-vdW": [-1.3, -0.8, -0.4], "spread": [0.5, 0.4, 0.3]}, "notes_on_the_results": {"doubts": ["This is of H₂O's binding. The face has rearranged under the bound molecule, in that 1 of its Co–O bonds parted. The binding includes that, and no barrier to it was searched for.", "The layer is crowded, in that its weakest molecule gains 0.6 eV less than a lone one in r²SCAN+rVV10. Any one molecule's loss can relieve that, so a fast loss may only thin the layer."]}}}, "HfO₂": {"form": "a layer of C₂H₅O from EtOH, held by O–Hf bonds, in place of some of the face's OH (EtOH + OH* → C₂H₅O* + H₂O)", "molecules_in_the_cell": 7, "molecules_per_nm2": 5.9, "height_Å": 2.4, "bonds_to_the_face": {"O–Hf": {"for_each_molecule": 1.7, "mean_Å": 2.14}}, "share_of_the_face_hidden_from_above": 0.85, "widest_opening_from_above_Å": 3.0, "widest_opening_with_one_missing_Å": 3.3, "face's_protons_left_in_the_cell": {"O–H": 1}, "energy_of_adding_the_first_eV": {"r²SCAN+rVV10": -0.16, "rev-vdW-DF2": -0.15, "optB88-vdW": -0.19, "HSE06-D3(BJ)": -0.18, "ωB97M-V": -0.16, "spread": "0.04 eV (25%)"}, "loss_by_heat": {"equation": "C₂H₅O* + H* → EtOH", "reaction_energy_with_the_by_product_in_the_gas_eV": {"r²SCAN+rVV10": 1.13, "rev-vdW-DF2": 0.88, "optB88-vdW": 1.02, "HSE06-D3(BJ)": 1.08, "ωB97M-V": 1.12, "spread": "0.25 eV (22%)"}, "vibrations": "calculated", "log10_rate_per_molecule_per_second": {"r²SCAN+rVV10": [5.6, 8.0, 9.4], "rev-vdW-DF2": [8.4, 9.7, 10.4], "optB88-vdW": [6.9, 8.9, 10.0], "HSE06-D3(BJ)": [6.2, 8.4], "ωB97M-V": [5.7, 7.9]}, "notes_on_the_results": {"doubts": ["The step C₂H₅O* + H* → EtOH uses up a cell's 1 remaining acidic H, so by itself it can take at most 1 of its 7 molecules, and only thins the layer."]}}, "loss_by_H₂O": {"equation": "C₂H₅O* + H₂O → EtOH + OH*", "reaction_energy_with_the_by_product_in_the_gas_eV": {"r²SCAN+rVV10": 0.16, "rev-vdW-DF2": 0.16, "optB88-vdW": 0.26, "HSE06-D3(BJ)": 0.21, "ωB97M-V": 0.21, "spread": "0.10 eV (62%)"}, "vibrations": "calculated", "log10_rate_per_molecule_per_second": {"r²SCAN+rVV10": [3.8, 5.2, 5.0], "rev-vdW-DF2": [4.8, 4.5, 4.1], "optB88-vdW": [3.3, 4.5, 4.5], "HSE06-D3(BJ)": [4.3, 4.2, 3.9], "ωB97M-V": [3.2, 4.5]}}}}, "precursor_on_a_full_layer": {"Co(0001)": {"note": "These take the layer as given, though r²SCAN+rVV10 doesn't show it to stay at 150 or 250 or 350 °C.", "cell": "1.47 nm², with 176 atoms in the slab and its layer, 2×2 k-points and a cutoff of 540 eV", "not_searched": ["The products of scission of its Hf–NMe₂ bond didn't keep their bonds as DFT relaxed them."], "whole_molecule": {"held_by": "no bond or hydrogen bond, going by distances", "shortest_distances_Å": {"its Hf to an inhibitor's H": 3.33}, "height_of_its_Hf_above_the_undisturbed_layer's_highest_heavy_atom_Å": 3.9, "bader_charge_of_the_bound_molecule_e": 0.01, "binding_energy_eV": {"r²SCAN+rVV10": -0.67, "rev-vdW-DF2": -0.58, "optB88-vdW": -0.86, "spread": "0.28 eV (42%)"}, "vibrations": "estimated", "desorption": {"log10_rate_constant_per_second": {"r²SCAN+rVV10": [12.4, "at once", "at once"], "rev-vdW-DF2": ["at once", "at once", "at once"], "optB88-vdW": [10.2, 11.9, 13.1]}}}, "fastest_reaction_by_r²SCAN+rVV10_at_250_C": {"equation": "Hf(NMe₂)₄ → C₈H₂₃HfN₄* + H*, by C–H scission", "doubts": ["Some of these results are doubtful; see the notes after them."], "sort": "scission of one of its C–H bonds", "lengths_at_its_top_Å": {"C–H, parting": 1.71}, "reaction_energy_eV": {"r²SCAN+rVV10": 0.72, "rev-vdW-DF2": 1.07, "optB88-vdW": 0.75, "spread": "0.35 eV (49%)"}, "vibrations": "estimated", "log10_prefactor_per_second_at_250_C": 10.9, "notes_on_the_results": {"doubts": ["By r²SCAN+rVV10 at 250 °C its H could return within a second, so its rate holds only if that H is carried off.", "Its saddle wasn't followed down to the reactants and the products.", "The search moved inhibitors by up to 1.5 Å across the face, and the energies include that. No barrier to those moves was calculated, so the layer may block more than this shows."]}}, "other_reactions": [{"equation": "[C₂H₅O]* + Hf(NMe₂)₄ → NMe₂* + [C₂H₅O]Hf(NMe₂)₃, where the inhibitor's group is in square brackets", "doubts": ["Some of these results are doubtful; see the notes after them."], "r²SCAN+rVV10": {"reaction_energy_with_the_by_product_in_the_gas_eV": 0.11}, "notes_on_the_results": {"doubts": ["Its saddle wasn't followed down to the reactants and the products."]}}]}}, "precursor_on_a_layer_with_one_molecule_missing": {"Co(0001)": {"note": "These take the layer as given, though r²SCAN+rVV10 doesn't show it to stay at 150 or 250 or 350 °C.", "cell": "1.47 nm², with 168 atoms in the slab and its layer, 2×2 k-points and a cutoff of 540 eV", "whole_molecule": {"held_by": "no bond or hydrogen bond, going by distances", "shortest_distances_Å": {"its Hf to an inhibitor's H": 3.05}, "height_of_its_Hf_above_the_undisturbed_layer's_highest_heavy_atom_Å": 3.6, "bader_charge_of_the_bound_molecule_e": 0.02, "binding_energy_eV": {"r²SCAN+rVV10": -0.66, "rev-vdW-DF2": -0.55, "optB88-vdW": -0.83, "spread": "0.28 eV (42%)"}, "vibrations": "estimated", "desorption": {"log10_rate_constant_per_second": {"r²SCAN+rVV10": [12.6, "at once", "at once"], "rev-vdW-DF2": ["at once", "at once", "at once"], "optB88-vdW": [10.5, 12.2, "at once"]}}}, "fastest_reaction_by_r²SCAN+rVV10_at_250_C": {"equation": "Hf(NMe₂)₄ → C₈H₂₃HfN₄* + H*, by C–H scission", "doubts": ["Some of these results are doubtful; see the notes after them."], "sort": "scission of one of its C–H bonds", "lengths_at_its_top_Å": {"C–H, parting": 1.75}, "reaction_energy_eV": {"r²SCAN+rVV10": -0.18, "rev-vdW-DF2": 0.27, "optB88-vdW": 0.0, "spread": "0.45 eV (250%)"}, "vibrations": "estimated", "log10_prefactor_per_second_at_250_C": 11.6, "notes_on_the_results": {"doubts": ["By r²SCAN+rVV10 at 250 °C its H could return within a second, so its rate holds only if that H is carried off.", "The search met a form of the layer that lies 0.18 eV below the one that it was given, and its energies count from that."]}}, "other_reactions": [{"equation": "Hf(NMe₂)₄ → Hf(NMe₂)₃* + NMe₂*", "doubts": ["Some of these results are doubtful; see the notes after them."], "r²SCAN+rVV10": {"reaction_energy_eV": 1.12}, "notes_on_the_results": {"doubts": ["At 250 °C its product mostly falls back.", "Its saddle wasn't followed down to the reactants and the products.", "The search met a form of the layer that lies 0.18 eV below the one that it was given, and its energies count from that."]}}, {"equation": "[C₂H₅O]* + Hf(NMe₂)₄ → NMe₂* + [C₂H₅O]Hf(NMe₂)₃, where the inhibitor's group is in square brackets", "doubts": ["Some of these results are doubtful; see the notes after them."], "r²SCAN+rVV10": {"reaction_energy_with_the_by_product_in_the_gas_eV": -0.4}, "notes_on_the_results": {"doubts": ["Its saddle wasn't followed down to the reactants and the products.", "The surface without what leaves was built afresh from the undisturbed layer, which gave a lower form than the search's own. No path to that form was searched.", "In the learned potential its products didn't keep the equation's bonds while they lay together on the surface, so only their energy apart is given.", "The search met a form of the layer that lies 0.18 eV below the one that it was given, and its energies count from that."]}}], "notes_on_the_results": {"doubts": ["The search met a form of the layer that lies 0.18 eV below the one that it was given, and its energies count from that."]}}}, "comparison": {"about": "These are calculated steps on ideal slabs, and no forecast of whether or where a film grows, even where the methods agree. A rule that we built on such steps called 22 of 50 published cases of selective deposition rightly (44%), where always saying “no selectivity” gets 25. What follows comes from the same states as the rates above. The precursor's uptake is how often an empty site gains it for at least a second. Where the bound molecule stays that long, every collision is assumed to count, less any that a calculated saddle before that state turns back. Otherwise it's the collisions times the chance of its likeliest reaction that leaves its central atom there. It has a range where a product can fall back or carry that atom off, or where the whole molecule, if it ignored its neighbours, would fill most sites but leaves within a second, as the further step that uses that state up takes a second or no time. Where r²SCAN+rVV10 has a by-product leave within that second, its calculated exit is the further step, and gives no range. By our own criterion the inhibitor stays where a lone molecule takes the layer's form within 100 s at 100 Pa, and then can't return to the gas within a second. A form that loses an H to a metal, or an acidic one to a bare metallic nitride's N or a metal's adsorbed O (whose hop to the metal is assumed), stays instead unless it's over 0.2 eV uphill in free energy, with that H adsorbed or gone as H₂ at 0.1 Pa, and always where we lack the H's energy. The layer is then taken to be complete, unless heat removes one of its molecules, or takes one over the top of a scission on a metal (other than a β hydrogen's), within a second, which may only thin it, and the precursor then has no rate. Nor has it where a form that wouldn't last crosses such a top, or loses one of two fragments other than H, sooner than it returns to the gas. Otherwise, where no form stays the surface is taken to be clean, though a few molecules may still break there, and where only another form does, whose layer wasn't calculated, the precursor has no rate. A layer is full by our own cut-off on what a further molecule gains, and a missing molecule's site is as it was before the inhibitor came. Further bonds, cross-links and reactions of a molecule's leftover ligands are left out, and only a few sorts of loss were searched. A form that has given off a by-product is assumed not to return, though on a hydroxylated oxide it might, by taking a neighbouring OH's proton.", "the_inhibitor's_fate": {"Co(0001)": {"r²SCAN+rVV10": ["thins or decomposes", "thins or decomposes", "thins or decomposes"], "rev-vdW-DF2": ["thins or decomposes", "thins or decomposes", "thins or decomposes"], "optB88-vdW": ["thins or decomposes", "thins or decomposes", "thins or decomposes"]}, "HfO₂": {"r²SCAN+rVV10": ["is thinned by heat", "is thinned by heat", "is thinned by heat"], "rev-vdW-DF2": ["is thinned by heat", "is thinned by heat", "is thinned by heat"], "optB88-vdW": ["is thinned by heat", "is thinned by heat", "is thinned by heat"], "HSE06-D3(BJ)": ["is thinned by heat", "is thinned by heat", "is thinned by heat"], "ωB97M-V": ["is thinned by heat", "is thinned by heat", "is thinned by heat"]}}, "at_250_C": {"the inhibitor": "By r²SCAN+rVV10, on Co(0001) the inhibitor thins or decomposes, and on HfO₂ it is thinned by heat. On Co(0001) heat removes a better-held molecule of the layer in about 10^-5 s (C₂H₅O* → C₂H₄O + H*, +1.4 eV), which may only thin it, as it's crowded. What that leaves can differ from the calculated gap. On Co(0001) H₂O removes a better-held molecule of the layer in about 10^1 s (C₂H₅O* + H₂O → EtOH + OH*, +0.4 eV), which may only thin it, as it's crowded. What that leaves can differ from the calculated gap. On HfO₂ heat removes a better-held molecule of the layer in about 10^-8 s (C₂H₅O* + H* → EtOH, +1.1 eV), but that uses up the acidic H, and so only thins it. What that leaves can differ from the calculated gap. On HfO₂ H₂O removes a better-held molecule of the layer in about 10^-5 s (C₂H₅O* + H₂O → EtOH + OH*, +0.2 eV). What that leaves can differ from the calculated gap."}}, "run_times": {"about": "Measured hours of all the calculations that this pair draws on, most of which other records share. A card is a GPU.", "programs": ["dft", "dft", "PET-MAD-S 1.6.0", "PET-OMat-S 1.0.0", "simple-dftd3 1.7"], "r²SCAN+rVV10": {"core_hours": 3496.25}, "rev-vdW-DF2": {"core_hours": 208.16}, "optB88-vdW": {"core_hours": 193.92}, "HSE06-D3(BJ)": {"core_hours": 29.49, "card_hours": 0.28}, "ωB97M-V": {"core_hours": 102.78, "card_hours": 0.59}, "searches, and other runs": {"core_hours": 1050.92, "card_hours": 0.39}}}